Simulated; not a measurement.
{"material": "Na₀.₅Ag₀.₅Ta₀.₅Sb₀.₅O₃/KTaO₃ on SrTiO₃(001)", "family": "junctions of perovskite oxides", "design": {"substrate": "SrTiO3", "face": "001", "first": "Na0.5Ag0.5Ta0.5Sb0.5O3", "second": "KTaO3"}, "junction": "Na₀.₅Ag₀.₅Ta₀.₅Sb₀.₅O₃/KTaO₃ on SrTiO₃(001)", "structure": "perovskite", "substrate": "SrTiO₃", "face": "(001)", "method": {"program": "dft", "version": "0.2.0 for most permittivities and relaxations of superlattices", "settings": "PAW at 520 eV. Each layer is relaxed in r²SCAN as a strained bulk crystal. Its band edges are those of a dielectric-dependent hybrid, which is PBE0 with its share of exact exchange set once to the inverse of the layer's electronic permittivity in r²SCAN. r²SCAN adds the shifts from a finer k-mesh and from spin–orbit coupling. The potentials at the atoms of an r²SCAN superlattice line up the two layers, whose middles are held while the interfaces relax, and the barriers are the mean of its two interfaces'."}, "check_against_measurements": {"summary": "The barrier for holes was compared with five measured junctions (Schafranek et al., 2011; Treske et al., 2015; Baniecki et al., 2017; Kim et al., 2019; Hoffmann et al., 2026), which are too few for a verdict. Two of the five are photoemission values that their authors think 0.3 and 0.4 eV too small, and two more junctions were left out since laboratories disagree. Its mean error was 0.58 eV in a value, more than the measured values' mean size of 0.34 eV, and 0.43 eV in a change between two junctions, which beats predicting no change (0.73 eV) only through one of the five. Two barriers calculated as 1.1 eV were measured as 0.16 and 0.30 eV, and one calculated as −0.54 eV as 0.15 eV. HSE06, which hadn't been chosen beforehand, did better on the same five, with 0.37 eV in a value and 0.16 eV in a change. The barrier for electrons did worse than predicting no change, with a mean error of 1.2 eV on six junctions, whose values were derived from valence offsets and gaps, or from tunnelling fits that their authors call underestimates (Kim et al., 2017 and 2019; Cho et al., 2021). Alloys and the gaps are unchecked.", "properties": {"barrier for holes": {"bar": "missed, with too few cases, an error in a change of 0.43 eV, against a bar of 0.35 and 0.73 for predicting no change, and an error in a value of 0.58 eV, against a bar of 0.17", "least_change_taken_as_resolved": "0.75 eV"}}, "failed": {"barrier for electrons": "an error in a change of 0.83 eV, against a bar of 0.13 and 0.27 for predicting no change"}}, "warnings": "An alloy is one small ordered cell, the interfaces are undoped, and the atoms don't vibrate. Whether a layer could be grown, or would relax its strain, separate or take another structure, is untested. Each bulk layer keeps a centre of inversion, so a ferroelectric is calculated unpolarised. The superlattice's free planes can polarise. In five junctions with a titanate, barring their moves in the plane changed the r²SCAN line-up by up to 0.05 eV. Relaxed in the DFT code's r²SCAN, eleven alloys' lattice constants lay from 0.1% below to 0.8% above the interpolated ones, so an alloy's strains can be out by that much. Two B cations in equal amounts are in rock-salt order, whose gap may be far from a random alloy's. The layers share an AO plane at one interface and a BO₂ plane at the other, and the barriers are the mean of the two. Those planes leave no charge even where the cations' valences differ, so any electron gas is left out.", "definitions": "The barrier for electrons is the second layer's conduction edge less the first's, and that for holes is the first's valence edge less the second's. Of the four methods, the last is the result, and the only one that the check against measurements speaks of. The substrate only sets the lattice in the plane. Strain is positive under tension, against a lattice that in an alloy is interpolated linearly between calculated ones.", "barriers_from_the_first_layer_into_the_second_eV": {"r²SCAN": {"electrons": -0.599, "holes": 0.577}, "HSE06": {"electrons": -0.621, "holes": 0.391}, "dielectric-dependent hybrid": {"electrons": -0.653, "holes": 0.33}, "that hybrid with spin–orbit coupling": {"electrons": -0.789, "holes": 0.396}}, "calculated_alignment": "staggered (type II)", "layers": [{"material": "Na₀.₅Ag₀.₅Ta₀.₅Sb₀.₅O₃", "is_an_ordered_model_of_an_alloy": true, "strains_along_the_cell_vectors_in_the_plane_percent": [0.47, 0.47], "principal_strains_in_the_plane_percent": [0.47, 0.47], "strain_along_the_growth_percent": -0.1, "mean_bonds_A": {"Ta–O": 1.985, "Sb–O": 1.979}, "mean_B_O_B_angles_degrees": {"in the plane": 159.6, "across the plane": 158.2}, "electronic_permittivity_r2scan": 4.57, "share_of_exact_exchange": 0.219, "orbitals_of_the_edges_r2scan": {"valence": {"O 2p": 0.455, "Ag 4d": 0.535}, "conduction": {"O 2s": 0.152, "O 2p": 0.156, "Ta 6s": 0.005, "Ta 5d": 0.372, "Sb 5s": 0.311}}, "gap_eV": {"r²SCAN": 2.702, "HSE06": 3.871, "dielectric-dependent hybrid": 4.322, "that hybrid with spin–orbit coupling": 4.246}, "structure_before_relaxing_A": {"symbols": ["O", "O", "O", "O", "O", "O", "O", "O", "O", "O", "O", "O", "Ta", "Sb", "Sb", "Ta", "Na", "Ag", "Na", "Ag"], "cell": [[5.524, 0.0, 0.0], [0.0, 5.524, 0.0], [0.0, 0.0, 7.753022]], "positions": [[1.2429, 1.5191, -0.193834], [4.0049, 1.2429, 0.193834], [1.5191, 4.2811, -0.193834], [4.2811, 4.0049, 0.193834], [0.276188, 0.0, 1.938256], [2.485812, 2.762, 1.938256], [1.2429, 1.5191, 4.070345], [4.0049, 1.2429, 3.682677], [1.5191, 4.2811, 4.070345], [4.2811, 4.0049, 3.682677], [-0.276188, 0.0, 5.814767], [3.038188, 2.762, 5.814767], [0.0, 0.0, 0.0], [2.762, 2.762, 0.0], [0.0, 0.0, 3.876511], [2.762, 2.762, 3.876511], [2.762, 0.0, 1.938256], [0.0, 2.762, 1.938256], [2.762, 0.0, 5.814767], [0.0, 2.762, 5.814767]]}, "structure_after_relaxing_A": {"symbols": ["O", "O", "O", "O", "O", "O", "O", "O", "O", "O", "O", "O", "Ta", "Sb", "Sb", "Ta", "Na", "Ag", "Na", "Ag"], "cell": [[5.524, 0.0, 0.0], [0.0, 5.524, 0.0], [0.001547, -0.008569, 7.767475]], "positions": [[1.246559, 1.509864, 7.442247], [3.950244, 1.196352, 0.19089], [1.575304, 4.31908, 7.576585], [4.278988, 4.005567, 0.325228], [0.357707, 0.130474, 1.945079], [2.398554, 2.721875, 1.937932], [1.242177, 1.513937, 4.205112], [3.957281, 1.188031, 3.693288], [1.568266, 4.327401, 4.074187], [4.28337, 4.001494, 3.562363], [5.16784, -0.139042, 5.822397], [3.126993, 2.793556, 5.829544], [-0.0, -0.0, 0.0], [2.762, 2.762, 0.0], [0.000774, -0.004284, 3.883738], [2.762774, 2.757716, 3.883738], [2.782455, -0.08567, 1.943257], [-0.003746, 2.695406, 1.936591], [2.743092, 0.077102, 5.824218], [0.005294, 2.820026, 5.830884]]}}, {"material": "KTaO₃", "is_an_ordered_model_of_an_alloy": false, "strains_along_the_cell_vectors_in_the_plane_percent": [-2.11, -2.11], "principal_strains_in_the_plane_percent": [-2.11, -2.11], "strain_along_the_growth_percent": 0.8, "mean_bonds_A": {"Ta–O": 1.972}, "mean_B_O_B_angles_degrees": {"in the plane": 179.8, "across the plane": 180.0}, "electronic_permittivity_r2scan": 4.86, "share_of_exact_exchange": 0.206, "orbitals_of_the_edges_r2scan": {"valence": {"O 2p": 0.999}, "conduction": {"Ta 5d": 1.0}}, "gap_eV": {"r²SCAN": 2.68, "HSE06": 3.64, "dielectric-dependent hybrid": 3.999, "that hybrid with spin–orbit coupling": 3.854}, "structure_before_relaxing_A": {"symbols": ["O", "O", "O", "O", "O", "O", "O", "O", "O", "O", "O", "O", "Ta", "Ta", "Ta", "Ta", "K", "K", "K", "K"], "cell": [[5.524, 0.0, 0.0], [0.0, 5.524, 0.0], [0.0, 0.0, 8.082705]], "positions": [[1.2429, 1.5191, -0.202078], [4.0049, 1.2429, 0.202078], [1.5191, 4.2811, -0.202078], [4.2811, 4.0049, 0.202078], [0.276186, 0.0, 2.020676], [2.485814, 2.762, 2.020676], [1.2429, 1.5191, 4.24343], [4.0049, 1.2429, 3.839274], [1.5191, 4.2811, 4.24343], [4.2811, 4.0049, 3.839274], [-0.276186, 0.0, 6.062029], [3.038186, 2.762, 6.062029], [0.0, 0.0, 0.0], [2.762, 2.762, 0.0], [0.0, 0.0, 4.041352], [2.762, 2.762, 4.041352], [2.762, 0.0, 2.020676], [0.0, 2.762, 2.020676], [2.762, 0.0, 6.062029], [0.0, 2.762, 6.062029]]}, "structure_after_relaxing_A": {"symbols": ["O", "O", "O", "O", "O", "O", "O", "O", "O", "O", "O", "O", "Ta", "Ta", "Ta", "Ta", "K", "K", "K", "K"], "cell": [[5.524, 0.0, 0.0], [0.0, 5.524, 0.0], [0.0, 0.0, 8.043456]], "positions": [[1.378832, 1.383162, 8.042561], [4.140832, 1.378838, 0.000896], [1.383168, 4.145162, 8.042561], [4.145168, 4.140838, 0.000896], [0.00083, 0.000186, 2.010864], [2.76117, 2.762186, 2.010864], [1.378832, 1.383162, 4.022624], [4.140832, 1.378838, 4.020832], [1.383168, 4.145162, 4.022624], [4.145168, 4.140838, 4.020832], [5.52317, -0.000186, 6.032592], [2.76283, 2.761814, 6.032592], [0.0, 0.0, -0.0], [2.762, 2.762, -0.0], [0.0, 0.0, 4.021728], [2.762, 2.762, 4.021728], [2.761977, -3e-06, 2.010864], [2.3e-05, 2.761997, 2.010864], [2.762023, 3e-06, 6.032592], [-2.3e-05, 2.762003, 6.032592]]}}], "superlattice": {"thicknesses_A": {"KTaO₃": 22.1, "Na₀.₅Ag₀.₅Ta₀.₅Sb₀.₅O₃": 25.2}, "atoms_held": [1, 3, 6, 8, 11, 14, 17, 20, 23, 26, 29, 31, 34, 36, 39, 42, 45, 48, 51, 53, 56, 59, 63, 66, 70, 73, 76, 79, 82, 85, 89, 92, 95, 98, 102, 105, 108, 111, 115, 118], "structure_before_relaxing_A": {"symbols": ["O", "O", "O", "O", "O", "O", "O", "O", "O", "O", "O", "O", "O", "O", "O", "O", "O", "O", "O", "O", "O", "O", "O", "O", "O", "O", "O", "O", "O", "O", "O", "O", "O", "Ta", "Ta", "Ta", "Ta", "Ta", "Ta", "Ta", "Ta", "Ta", "Ta", "Ta", "K", "K", "K", "K", "K", "K", "K", "K", "K", "K", "K", "O", "O", "O", "O", "O", "O", "O", "O", "O", "O", "O", "O", "O", "O", "O", "O", "O", "O", "O", "O", "O", "O", "O", "O", "O", "O", "O", "O", "O", "O", "O", "O", "O", "O", "O", "O", "O", "O", "O", "Ta", "Ta", "Ta", "Sb", "Sb", "Sb", "Sb", "Sb", "Sb", "Sb", "Ta", "Ta", "Ta", "Na", "Na", "Na", "Ag", "Ag", "Ag", "Na", "Na", "Na", "Na", "Ag", "Ag", "Ag"], "cell": [[5.524, 0.0, 0.0], [0.0, 5.524, 0.0], [0.005028, -0.027849, 47.363798]], "positions": [[1.38386, 1.355313, 47.362903], [1.378832, 1.383162, 8.042561], [1.378832, 1.383162, 16.086017], [4.140832, 1.378838, 8.044352], [4.140832, 1.378838, 16.087808], [1.388196, 4.117313, 47.362903], [1.383168, 4.145162, 8.042561], [1.383168, 4.145162, 16.086017], [4.145168, 4.140838, 8.044352], [4.145168, 4.140838, 16.087808], [0.00083, 0.000186, 2.010864], [5.52483, 0.000186, 10.05432], [5.52483, 0.000186, 18.097776], [2.76117, 2.762186, 2.010864], [2.76117, 2.762186, 10.05432], [2.76117, 2.762186, 18.097776], [1.378832, 1.383162, 4.022624], [1.378832, 1.383162, 12.06608], [1.378832, 1.383162, 20.109536], [4.140832, 1.378838, 4.020832], [4.140832, 1.378838, 12.064288], [4.140832, 1.378838, 20.107744], [1.383168, 4.145162, 4.022624], [1.383168, 4.145162, 12.06608], [1.383168, 4.145162, 20.109536], [4.145168, 4.140838, 4.020832], [4.145168, 4.140838, 12.064288], [4.145168, 4.140838, 20.107744], [5.52317, -0.000186, 6.032592], [5.52317, -0.000186, 14.076048], [2.76283, 2.761814, 6.032592], [2.76283, 2.761814, 14.076048], [2.76283, 2.761814, 22.119504], [0.0, 0.0, -0.0], [5.524, 0.0, 8.043456], [5.524, 0.0, 16.086912], [2.762, 2.762, 8.043456], [2.762, 2.762, 16.086912], [5.524, 0.0, 4.021728], [5.524, 0.0, 12.065184], [5.524, 0.0, 20.10864], [2.762, 2.762, 4.021728], [2.762, 2.762, 12.065184], [2.762, 2.762, 20.10864], [2.761977, -3e-06, 2.010864], [2.761977, -3e-06, 10.05432], [2.761977, -3e-06, 18.097776], [5.524023, 2.761997, 2.010864], [5.524023, 2.761997, 10.05432], [5.524023, 2.761997, 18.097776], [2.762023, 3e-06, 6.032592], [2.762023, 3e-06, 14.076048], [5.523977, 2.762003, 6.032592], [5.523977, 2.762003, 14.076048], [5.523977, 2.762003, 22.119504], [1.245399, 1.51629, 23.736145], [1.246946, 1.507721, 31.50362], [1.248493, 1.499152, 39.271095], [3.950631, 1.194209, 24.252263], [3.952178, 1.18564, 32.019738], [3.953725, 1.177071, 39.787213], [3.950244, 1.196352, 0.19089], [1.574144, 4.325506, 23.870483], [1.575691, 4.316937, 31.637958], [1.577238, 4.308368, 39.405433], [4.279375, 4.003424, 24.386601], [4.280922, 3.994855, 32.154076], [4.282469, 3.986286, 39.921551], [4.278988, 4.005567, 0.325228], [0.358094, 0.128331, 26.006452], [0.359641, 0.119762, 33.773927], [0.361188, 0.111193, 41.541402], [2.398941, 2.719732, 25.999305], [2.400488, 2.711163, 33.76678], [2.402035, 2.702594, 41.534255], [1.242564, 1.511794, 28.266485], [1.244111, 1.503225, 36.03396], [1.245658, 1.494656, 43.801435], [3.957668, 1.185888, 27.754661], [3.959215, 1.177319, 35.522136], [3.960762, 1.16875, 43.289611], [1.568653, 4.325258, 28.13556], [1.5702, 4.316689, 35.903035], [1.571747, 4.30812, 43.67051], [4.283757, 3.999351, 27.623736], [4.285304, 3.990782, 35.391211], [4.286851, 3.982213, 43.158686], [5.16668, 5.391384, 22.116295], [5.168227, 5.382815, 29.88377], [5.169774, 5.374246, 37.651245], [5.171321, 5.365677, 45.41872], [3.12738, 2.791413, 29.890917], [3.128927, 2.782844, 37.658392], [3.130474, 2.774275, 45.425867], [5.524387, -0.002143, 24.061373], [5.525934, -0.010712, 31.828848], [5.527481, -0.019281, 39.596323], [2.762387, 2.759857, 24.061373], [2.763934, 2.751288, 31.828848], [2.765481, 2.742719, 39.596323], [2.762, 2.762, -0.0], [5.525161, -0.006427, 27.945111], [5.526708, -0.014996, 35.712586], [5.528255, -0.023565, 43.480061], [2.763161, 2.755573, 27.945111], [2.764708, 2.747004, 35.712586], [2.766255, 2.738435, 43.480061], [2.782842, 5.436187, 26.00463], [2.784389, 5.427618, 33.772105], [2.785936, 5.419049, 41.53958], [5.520641, 2.693263, 25.997964], [5.522188, 2.684694, 33.765439], [5.523735, 2.676125, 41.532914], [2.741932, 0.083528, 22.118116], [2.743479, 0.074959, 29.885591], [2.745026, 0.06639, 37.653066], [2.746573, 0.057821, 45.420541], [0.005681, 2.817883, 29.892257], [0.007228, 2.809314, 37.659732], [0.008775, 2.800745, 45.427207]]}, "structure_after_relaxing_A": {"symbols": ["O", "O", "O", "O", "O", "O", "O", "O", "O", "O", "O", "O", "O", "O", "O", "O", "O", "O", "O", "O", "O", "O", "O", "O", "O", "O", "O", "O", "O", "O", "O", "O", "O", "Ta", "Ta", "Ta", "Ta", "Ta", "Ta", "Ta", "Ta", "Ta", "Ta", "Ta", "K", "K", "K", "K", "K", "K", "K", "K", "K", "K", "K", "O", "O", "O", "O", "O", "O", "O", "O", "O", "O", "O", "O", "O", "O", "O", "O", "O", "O", "O", "O", "O", "O", "O", "O", "O", "O", "O", "O", "O", "O", "O", "O", "O", "O", "O", "O", "O", "O", "O", "Ta", "Ta", "Ta", "Sb", "Sb", "Sb", "Sb", "Sb", "Sb", "Sb", "Ta", "Ta", "Ta", "Na", "Na", "Na", "Ag", "Ag", "Ag", "Na", "Na", "Na", "Na", "Ag", "Ag", "Ag"], "cell": [[5.524, 0.0, 0.0], [0.0, 5.524, 0.0], [0.005028, -0.027849, 47.363798]], "positions": [[1.363857, 1.384956, 47.228909], [1.378832, 1.383162, 8.042561], [1.379302, 1.383315, 16.069982], [4.140832, 1.378838, 8.044352], [4.140675, 1.381834, 16.093226], [1.455366, 4.172266, 47.295802], [1.383168, 4.145162, 8.042561], [1.380744, 4.143923, 16.072898], [4.145168, 4.140838, 8.044352], [4.141747, 4.142753, 16.096833], [0.071746, 0.017791, 2.020875], [5.52483, 0.000186, 10.05432], [5.556926, 0.006286, 18.086576], [2.68597, 2.735514, 2.024404], [2.76117, 2.762186, 10.05432], [2.722501, 2.757922, 18.094769], [1.383577, 1.375351, 4.067487], [1.378832, 1.383162, 12.06608], [1.410076, 1.352241, 20.173577], [4.145303, 1.379028, 4.014112], [4.140832, 1.378838, 12.064288], [4.159074, 1.397104, 20.045241], [1.378896, 4.136999, 4.050646], [1.383168, 4.145162, 12.06608], [1.378886, 4.14361, 20.149687], [4.142205, 4.141118, 3.999133], [4.145168, 4.140838, 12.064288], [4.131702, 4.156869, 20.035939], [5.51196, -0.005374, 6.039073], [5.52317, -0.000186, 14.076048], [2.774705, 2.763965, 6.030444], [2.76283, 2.761814, 14.076048], [2.88607, 2.769925, 22.077373], [-0.019504, -0.008824, 0.009759], [5.524, 0.0, 8.043456], [5.526194, 0.001044, 16.085515], [2.762, 2.762, 8.043456], [2.759248, 2.762277, 16.080403], [5.530079, -0.002093, 4.023589], [5.524, -0.0, 12.065184], [5.512144, 0.006571, 20.098831], [2.759489, 2.75761, 4.030858], [2.762, 2.762, 12.065184], [2.764747, 2.769769, 20.093819], [2.763329, -0.006254, 2.030886], [2.761977, -3e-06, 10.05432], [2.761172, 0.002737, 18.092038], [5.525527, 2.75272, 2.029023], [5.524023, 2.761997, 10.05432], [5.521799, 2.765626, 18.088515], [2.763655, -0.001879, 6.036381], [2.762023, 3e-06, 14.076048], [5.523797, 2.76057, 6.036455], [5.523977, 2.762003, 14.076048], [5.5287, 2.785985, 22.054759], [1.271709, 1.493915, 23.880663], [1.246946, 1.507721, 31.50362], [1.245087, 1.503751, 39.270426], [3.978354, 1.210927, 24.161172], [3.952178, 1.18564, 32.019738], [3.947399, 1.171891, 39.774639], [4.09968, 1.333722, 0.095882], [1.566116, 4.310512, 23.893808], [1.575691, 4.316937, 31.637958], [1.580532, 4.312846, 39.415364], [4.292664, 3.994457, 24.251339], [4.280922, 3.994855, 32.154076], [4.288554, 3.982164, 39.921158], [4.183862, 4.105192, 0.178911], [0.300793, 0.098286, 26.019895], [0.359641, 0.119762, 33.773927], [0.339934, 0.131863, 41.536865], [2.464999, 2.743175, 25.996501], [2.400488, 2.711163, 33.76678], [2.422111, 2.69259, 41.534784], [1.224785, 1.524558, 28.241431], [1.244111, 1.503225, 36.03396], [1.212206, 1.542094, 43.786721], [3.93504, 1.161849, 27.773953], [3.959215, 1.177319, 35.522136], [3.941246, 1.155407, 43.332143], [1.580095, 4.3339, 28.131768], [1.5702, 4.316689, 35.903035], [1.609167, 4.352712, 43.62129], [4.307048, 3.971252, 27.647267], [4.285304, 3.990782, 35.391211], [4.316668, 3.967132, 43.193869], [5.36161, 5.505038, 22.084449], [5.172535, 5.38269, 29.888904], [5.169774, 5.374246, 37.651245], [5.268857, 5.382375, 45.41369], [3.121948, 2.787328, 29.893592], [3.128927, 2.782844, 37.658392], [3.03351, 2.795859, 45.436521], [5.553158, 0.005829, 24.062201], [5.525934, -0.010712, 31.828848], [5.52463, -0.016063, 39.591857], [2.764931, 2.758103, 24.047307], [2.763934, 2.751288, 31.828848], [2.766587, 2.743504, 39.596609], [2.772466, 2.765571, 0.032786], [5.519375, -0.011006, 27.954656], [5.526708, -0.014996, 35.712586], [5.538884, -0.012358, 43.473712], [2.766066, 2.754521, 27.947071], [2.764708, 2.747004, 35.712586], [2.766474, 2.748729, 43.485892], [2.771191, 5.454022, 25.989475], [2.784389, 5.427618, 33.772105], [2.782142, 5.428446, 41.542345], [5.532776, 2.7078, 25.995819], [5.522188, 2.684694, 33.765439], [5.530674, 2.685822, 41.53366], [2.769521, 0.036763, 22.079269], [2.744803, 0.076711, 29.885507], [2.745026, 0.06639, 37.653066], [2.770851, 0.020991, 45.42858], [0.006013, 2.815087, 29.894726], [0.007228, 2.809314, 37.659732], [-0.000375, 2.773067, 45.448649]]}}, "run_times": ["r²SCAN relaxation of a strained layer in the DFT code, 4 runs (20 atoms): 23 to 59 s each on 16 vCPUs (AMD EPYC, Intel Xeon).", "r²SCAN bands and permittivity of a strained layer in the DFT code, 2 runs (20 atoms): 101 to 183 s each on 16 vCPUs (Intel Xeon).", "r²SCAN, HSE06, dielectric-dependent hybrid and spin–orbit levels of a strained layer in the DFT code, 2 runs (20 atoms): 126 to 190 s each on 16 vCPUs (AMD EPYC, Intel Xeon).", "r²SCAN relaxation of the superlattice (120 atoms): 405 s on 16 vCPUs (Intel Xeon)."]}